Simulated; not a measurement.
{"conductor": "HfN (rock salt)", "boundary": "Σ3 (112)[1-10] symmetric tilt boundary", "disorientation_deg": 60.0, "series": ["The resistance of grain boundaries in HfN (rock salt): symmetric tilt about [1-10]", "The resistance of grain boundaries in HfN (rock salt): symmetric tilt about [-111]", "The resistance of grain boundaries in HfN (rock salt): the misorientation of the (111) twin, on other planes through [1-10]", "The resistance of the Σ3 (112)[1-10] symmetric tilt boundary in cubic conductors"], "method": "Landauer transmission at zero bias between two semi-infinite perfect crystals, from plane-wave PAW DFT in our DFT code, in r²SCAN, PBEsol, LAK (the meta-GGA of Lebeda, Aschebrock and Kümmel) and PBEsol+SOC (with spin–orbit coupling), all on one structure. The junction's potential comes from a slab of 204 atoms, with about 15 Å or more of each crystal, k-points that span 57 Å or more, Fermi–Dirac occupations at 300 K and no search for lower electronic states. Each crystal's potential comes from a bulk run of its own. The plane waves fade out smoothly around 510 eV in r²SCAN, 480 eV in PBEsol, 570 eV in LAK and 480 eV in PBEsol+SOC. The conductance per area, G, is averaged over the electrons' energies at 300 K, with the atoms at rest, and is summed over 171 inequivalent k-points in r²SCAN, which the program refined. With G₁ and G₂ the perfect crystals' ballistic conductances, the specific resistance is 1/G − (1/G₁ + 1/G₂)/2, a formula that takes the arriving electrons' directions to be randomised. 1 fΩ m² is 10⁻¹⁵ Ω m². In r²SCAN, PBEsol, LAK and PBEsol+SOC we left out the program's second self-consistent run, at 300 K and on refined k-points.", "structure_found_by": "The clean boundary is flat, ordered and at 0 K. 788 trials on interatomic potentials, ranked by the learned potential PET-MAD, proposed its forms, at the crystal's own composition. r²SCAN relaxed the best in a periodic bicrystal, whose boundaries are about 13 Å apart, and this is the lowest that ended soundly, or the simplest that ties with it. It was then set between two perfect crystals at r²SCAN's lattice, which were held at the offset of that bicrystal's grains, and r²SCAN relaxed the 18 Å between them again, in a slab with about 7 Å or more of each.", "tests": "On 15 ordered grain boundaries in 11 conductors, 25 Å of each crystal in the slab changed the resistance by at most 0.5%. Relaxing a region about 10 Å thicker around each of those boundaries changed its resistance by at most 2%. As a second code, SIESTA with TBtrans repeated 200 of our smaller ordered boundaries in PBEsol, on the same structures and by the same formula. Of those, 95 had a guest, and 183 were drawn at random. It gave no result on 2 more. Our DFT code's whole resistance differed from SIESTA's by a median 1.3%, and by at most 20%.", "lab_check": "We found no usable measurement of the resistance of a boundary or fault in such a compound. On elemental metals' clean boundaries this method missed its lab check, as in earlier studies, since real polycrystals resisted up to several times as much.", "results": {"r²SCAN": {"specific_resistance_fOhm_m2": 2.2, "conductance_per_fOhm_m2": 0.3261, "perfect_crystal's_ballistic_conductance_per_fOhm_m2": 1.16, "percent_of_channels_reflected": 71.8, "program's_estimate_of_the_k_sum's_error_in_the_conductance_percent": 0.7}, "PBEsol": {"specific_resistance_fOhm_m2": 2.13, "conductance_per_fOhm_m2": 0.3341, "perfect_crystal's_ballistic_conductance_per_fOhm_m2": 1.16, "percent_of_channels_reflected": 71.3, "program's_estimate_of_the_k_sum's_error_in_the_conductance_percent": 0.7}, "LAK": {"specific_resistance_fOhm_m2": 2.21, "conductance_per_fOhm_m2": 0.325, "perfect_crystal's_ballistic_conductance_per_fOhm_m2": 1.15, "percent_of_channels_reflected": 71.7, "program's_estimate_of_the_k_sum's_error_in_the_conductance_percent": 0.7}, "PBEsol+SOC": {"specific_resistance_fOhm_m2": 2.13, "conductance_per_fOhm_m2": 0.3321, "perfect_crystal's_ballistic_conductance_per_fOhm_m2": 1.13, "percent_of_channels_reflected": 70.7, "program's_estimate_of_the_k_sum's_error_in_the_conductance_percent": 0.9}}, "range_across_methods_as_percent_of_their_mean": 3.5, "resistivity_that_one_such_boundary_across_a_line_every_10_nm_would_add_uOhm_cm": {"r²SCAN": 22.0, "PBEsol": 21.3, "LAK": 22.1, "PBEsol+SOC": 21.3}, "copper_calculated_likewise": {"boundary": "Σ5 (210)[001] symmetric tilt boundary", "specific_resistance_fOhm_m2": {"r²SCAN": 0.142, "PBEsol": 0.14, "LAK": 0.146}, "this_boundary's_over_that": {"r²SCAN": 15, "PBEsol": 15, "LAK": 15}}, "the_boundary": {"about": "In r²SCAN, for the clean boundary in the periodic bicrystal. A bond joins unlike atoms within 2.83 Å. An atom is disturbed if its neighbours lie, as a root mean square, over a tenth of the shortest bond from their places in either grain.", "lattice_constants_A": [4.525, 4.525, 4.525], "energy_J_m2": 1.732, "excess_volume_A3_per_A2": 0.79, "repeat's_area_A2": 50.2, "the_boundary's_plane_is": "no mirror or glide plane", "disturbed_atoms_per_nm2": 55.8, "net_bonds_missing_per_nm2": 23.9, "shortest_distances_A": {"bicrystal": {"Hf–Hf": 3.09, "Hf–N": 2.12, "N–N": 3.02}, "bulk": {"Hf–Hf": 3.2, "Hf–N": 2.26, "N–N": 3.2}}}, "its_electrons": {"method": "r²SCAN", "percent_reflected_at_0.15_eV_below_the_Fermi_level_at_it_and_0.15_eV_above": [74, 72, 70], "least_and_most_Bader_charge_e": {"between_the_crystals": {"N": [-2.04, -1.84], "Hf": [1.41, 2.24]}, "in_the_lower_crystal": {"N": -2.02, "Hf": 2.03}}}, "structure": {"repeat_in_the_plane_A": [[6.3998, 0.0, 0.0], [3.1999, 7.8381, 0.0]], "lower_crystal": {"fills_the_heights_below_A": 3.502, "vectors_A": [[-3.1999, 0.0, 0.0], [0.0, -7.8381, 0.0], [1.5999, -2.6127, 0.9237]], "atoms_A": [["Hf", 3.2, 6.48, 3.04], ["N", 3.2, 7.786, 6.735]]}, "atoms_between_A": [["N", 7.999, 7.799, 3.951], ["N", 4.801, 7.799, 3.951], ["Hf", 4.8, 3.871, 3.971], ["Hf", 1.6, 3.871, 3.971], ["N", 3.2, 5.174, 4.884], ["N", 6.4, 5.178, 4.889], ["Hf", 6.4, 1.261, 4.886], ["Hf", 3.2, 1.267, 4.888], ["N", 4.797, 2.554, 5.835], ["N", 1.603, 2.554, 5.835], ["Hf", 4.8, 6.486, 5.784], ["Hf", 8.0, 6.486, 5.784], ["N", 3.2, 7.797, 6.716], ["Hf", 3.2, 3.888, 6.716], ["Hf", 6.4, 3.878, 6.71], ["N", 6.4, 7.78, 6.747], ["N", 7.996, 5.159, 7.667], ["N", 4.804, 5.159, 7.667], ["Hf", 4.801, 1.24, 7.676], ["Hf", 1.599, 1.24, 7.676], ["Hf", 3.2, 6.495, 8.556], ["N", 6.4, 2.565, 8.585], ["N", 3.2, 2.557, 8.582], ["Hf", 6.4, 6.474, 8.609], ["N", 4.806, 7.759, 9.462], ["N", 7.994, 7.759, 9.462], ["Hf", 4.783, 3.816, 9.607], ["Hf", 1.617, 3.816, 9.607], ["N", 3.2, 5.193, 10.32], ["Hf", 6.4, 1.167, 10.416], ["Hf", 3.2, 1.246, 10.462], ["N", 6.4, 5.114, 10.479], ["N", 4.84, 2.537, 11.32], ["N", 1.56, 2.537, 11.32], ["Hf", 4.754, 6.368, 11.355], ["Hf", 8.046, 6.368, 11.355], ["Hf", 6.4, 3.907, 12.349], ["N", 4.801, 5.195, 13.117], ["N", 7.999, 5.195, 13.117], ["Hf", 1.61, 1.292, 13.13], ["Hf", 4.789, 1.292, 13.13], ["Hf", 3.2, 3.985, 13.9], ["N", 3.2, 0.004, 14.146], ["N", 0.0, 0.003, 14.167], ["Hf", 7.973, 6.522, 14.814], ["Hf", 4.827, 6.522, 14.814], ["N", 1.646, 2.59, 14.947], ["N", 4.753, 2.59, 14.947], ["N", 3.2, 5.209, 15.759], ["Hf", 6.4, 1.407, 15.801], ["Hf", 3.2, 1.306, 15.877], ["N", 6.4, 5.318, 15.922], ["Hf", 4.82, 3.929, 16.678], ["Hf", 7.979, 3.929, 16.678], ["N", 1.587, 0.023, 16.766], ["N", 4.813, 0.023, 16.766], ["Hf", 3.2, 6.563, 17.684], ["N", 3.2, 2.687, 17.687], ["N", 6.4, 2.668, 17.698], ["Hf", 6.4, 6.577, 17.736], ["Hf", 4.795, 1.364, 18.616], ["Hf", 1.605, 1.364, 18.616], ["N", 4.793, 5.254, 18.572], ["N", 8.006, 5.254, 18.572], ["N", 6.4, 0.043, 19.514], ["N", 3.2, 0.062, 19.54], ["Hf", 3.2, 3.981, 19.538], ["Hf", 6.4, 3.995, 19.528], ["N", 4.803, 2.67, 20.449], ["N", 1.597, 2.67, 20.449], ["Hf", 7.998, 6.584, 20.452], ["Hf", 4.802, 6.584, 20.452], ["N", 3.2, 5.287, 21.382], ["N", 6.4, 5.283, 21.39], ["Hf", 3.2, 1.354, 21.37], ["Hf", 6.4, 1.362, 21.368]], "upper_crystal": {"fills_the_heights_above_A": 21.838, "vectors_A": [[3.1999, 0.0, 0.0], [0.0, 7.8381, 0.0], [-1.5999, 2.6127, 0.9237]], "atoms_A": [["Hf", 6.4, 1.358, 15.834], ["N", 6.4, 0.052, 19.529]]}}, "run_times": ["r²SCAN relaxation between two leads, in our DFT code (140 atoms): 608 s on 32 vCPUs (AMD EPYC 9755).", "r²SCAN transmission in our DFT code, in which at least one calculation stopped for want of memory (204 atoms): 1,062 s on 32 vCPUs (AMD EPYC).", "r²SCAN transmission in our DFT code (204 atoms): 121 s on one H100.", "PBEsol transmission in our DFT code, in which at least one calculation stopped for want of memory (204 atoms): 1,204 s on 32 vCPUs (AMD EPYC 9755).", "PBEsol transmission in our DFT code (204 atoms): 101 s on one H100.", "LAK transmission in our DFT code, in which at least one calculation stopped for want of memory: 1,705 s on 32 vCPUs (Intel Xeon).", "LAK transmission in our DFT code (204 atoms): 141 s on one H100.", "transmission in our DFT code, with no result as it ran out of memory: 241 s on one H100.", "PBEsol+SOC transmission in our DFT code, in which at least one calculation stopped for want of memory: 559 s on 32 vCPUs (AMD EPYC).", "PBEsol+SOC transmission in our DFT code (204 atoms): 612 s on one H100."]}